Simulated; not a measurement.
{"formula": "C24H20CuN14O6", "space_group": "P-1", "property": "relaxed structure and formation energy", "method": {"name": "r²SCAN+rVV10", "program": "dft", "known_error": "On molecular and organic crystals with hydrogen in our tests, none with a Hubbard U, it put 14 formation energies 0.1 eV per atom below their measured enthalpies, and made volumes 5% too small, on average. Its competing phases and elements may have used any of our builds. Put on one zero, their energies agreed within 0.13 meV per atom in nine of ten, but about one magnetic run in fifty ended in another state."}, "notes": ["The hull is built from a list of measured and predicted phases of these elements, in the same method. Most of those were relaxed by a learned potential and then loosely by DFT, which in a few left the potential's cell as it was.", "In our tests the cohesive energies of 22 transition metals missed by 0.4 eV per atom on average, and a compound carries its elements' errors in proportion.", "The formation energy leaves out zero-point energy, which matters with so much hydrogen, and in our tests those of compounds rich in N–H bonds lay 0.06 to 0.19 eV per atom below their measured enthalpies.", "The cohesive energy is relative to free atoms, and not to free molecules.", "An organic compound can lie far above the hull and still keep, since its bonds change only over high barriers.", "The groups are judged by their atoms' distances, and leave out bonds to metals.", "A label such as C1 counts that element's sites, in the structure's order.", "The formation energy is relative to fcc Cu, graphite, O₂ molecules, N₂ molecules and H₂ molecules.", "Our list of phases has no other structure of this formula, so none was compared.", "r²SCAN binds monovalent Cu in oxides too weakly against divalent Cu and the metal, by about 0.1 eV for each Cu atom in our test against measurement. So it makes Cu₂O unstable against CuO and Cu, though the real one is stable.", "Without a U, the gap in r²SCAN+rVV10 of a compound with moments on an open d shell can be several times too narrow.", "r²SCAN+rVV10 can choose the wrong magnetic order, or give one to a crystal that really has none."], "caution": "Some of these results are doubtful; see the notes after them.", "structure": {"cell": {"a": 6.675, "b": 9.216, "c": 10.646, "alpha": 89.92, "beta": 98.58, "gamma": 105.1}, "sites": [["Cu", "1a", 0, 0, 0], ["C", "2i", 0.0207, 0.2114, 0.19], ["C", "2i", 0.2181, 0.271, 0.1449], ["C", "2i", 0.2501, 0.8474, 0.7116], ["C", "2i", 0.2538, 0.0704, 0.4264], ["C", "2i", 0.3048, 0.19, 0.5152], ["C", "2i", 0.3697, 0.3999, 0.1933], ["C", "2i", 0.4052, 0.8386, 0.6314], ["C", "2i", 0.4003, 0.0551, 0.3514], ["C", "2i", 0.4078, 0.6576, 0.9452], ["C", "2i", 0.4313, 0.2162, 0.0091], ["C", "2i", 0.4397, 0.5647, 0.852], ["C", "2i", 0.497, 0.7105, 0.4749], ["O", "2i", 0.0197, 0.2508, 0.7349], ["O", "2i", 0.0459, 0.5902, 0.1368], ["O", "2i", 0.1685, 0.8299, 0.1162], ["N", "2i", 0.0107, 0.3989, 0.3495], ["N", "2i", 0.0643, 0.7236, 0.1735], ["N", "2i", 0.0694, 0.7373, 0.72], ["N", "2i", 0.1007, 0.9225, 0.8539], ["N", "2i", 0.2482, 0.1807, 0.0532], ["N", "2i", 0.2674, 0.9605, 0.7929], ["N", "2i", 0.3533, 0.7233, 0.5455], ["H", "2i", -0.0089, 0.5173, 0.7146], ["H", "2i", 0.094, 0.6016, 0.5889], ["H", "2i", 0.1014, -0.0109, 0.413], ["H", "2i", 0.1959, 0.2074, 0.5759], ["H", "2i", 0.2628, 0.6332, 0.9848], ["H", "2i", 0.3175, 0.4652, 0.8151], ["H", "2i", 0.3366, 0.4684, 0.2653], ["H", "2i", 0.3637, 0.9661, 0.2788], ["H", "2i", 0.4487, 0.1417, 0.9352], ["H", "2i", 0.4509, 0.6148, 0.408]], "relaxed_in": "r²SCAN+rVV10", "before_relaxation": {"source": "a measured one from the Crystallography Open Database", "space_group": "P-1", "cell": {"a": 6.94, "b": 9.319, "c": 10.765, "alpha": 99.36, "beta": 94.86, "gamma": 106.27}, "sites": [["Cu", "1a", 0, 0, 0], ["C", "2i", 0.0215, 0.2117, 0.1902], ["C", "2i", 0.2178, 0.2691, 0.1469], ["C", "2i", 0.2518, 0.8421, 0.714], ["C", "2i", 0.2669, 0.0748, 0.431], ["C", "2i", 0.3141, 0.1868, 0.5217], ["C", "2i", 0.366, 0.3924, 0.1945], ["C", "2i", 0.406, 0.8343, 0.6321], ["C", "2i", 0.4075, 0.0636, 0.3512], ["C", "2i", 0.4189, 0.6647, 0.9479], ["C", "2i", 0.4247, 0.2128, 0.0084], ["C", "2i", 0.4497, 0.5751, 0.8553], ["C", "2i", 0.4938, 0.7183, 0.4673], ["O", "2i", 0.0354, 0.2619, 0.7361], ["O", "2i", 0.0486, 0.6021, 0.145], ["O", "2i", 0.1483, 0.8352, 0.1218], ["N", "2i", 0.0179, 0.3967, 0.3563], ["N", "2i", 0.0574, 0.7276, 0.1798], ["N", "2i", 0.0695, 0.7374, 0.7179], ["N", "2i", 0.1024, 0.9168, 0.8563], ["N", "2i", 0.2453, 0.1783, 0.0538], ["N", "2i", 0.2734, 0.9519, 0.7973], ["N", "2i", 0.3536, 0.7257, 0.5411], ["H", "2i", 0.0026, 0.539, 0.7021], ["H", "2i", 0.0743, 0.597, 0.5819], ["H", "2i", 0.1406, 0.0019, 0.4184], ["H", "2i", 0.224, 0.2039, 0.5776], ["H", "2i", 0.2976, 0.646, 0.982], ["H", "2i", 0.3476, 0.4855, 0.8194], ["H", "2i", 0.3492, 0.4605, 0.2631], ["H", "2i", 0.3734, 0.9822, 0.2826], ["H", "2i", 0.4398, 0.1438, 0.9399], ["H", "2i", 0.4565, 0.6372, 0.3983]]}}, "values": {"formation_energy_eV_per_atom": -0.022, "energy_above_hull_meV_per_atom": 371, "cohesive_energy_eV_per_atom": 4.95, "band_gap_eV": 1.74, "gap_is_direct": true, "least_direct_gap_eV": 1.74, "density_g_per_cm3": 1.77, "volume_Å3_per_atom": 9.61, "magnetic_order": "ferromagnetic", "kind_of_order_is_decided_in_this_method": false, "net_moment_μB_per_formula_unit": 1.0, "covalent_groups_of_non_metals_per_formula_unit": {"C12H10N6": 2, "NO3": 2}, "dimensions_of_bonding": 0, "is_polar": false, "nearest_neighbours_Å": {"N–H": 1.03, "C–H": 1.08, "O–N": 1.25, "C–N": 1.33, "Cu–N": 1.99}, "neighbours": {"Cu": "4 N (2 at 1.99 and 2 at 2.03 Å) and 2 O at 2.40 Å [CuN₄O₂ octahedron, uneven bonds, angles 81 to 99°]", "C1 and C3": "2 N at 1.33 to 1.37 Å and 1 C at 1.44 to 1.45 Å", "C2 and C7": "1 N at 1.34 to 1.35 Å and 2 C at 1.39 to 1.45 Å", "C4, C5, C6, C8, C9 and C11": "1 H at 1.08 Å and 2 C at 1.38 to 1.39 Å (C–C–C 118 to 119°)", "C10 and C12": "1 H at 1.08 Å, 1 N at 1.33 to 1.34 Å and 1 C at 1.39 Å (N–C–C 122 to 124°)", "O1 and O2": "1 N at 1.25 to 1.26 Å", "O3": "1 N at 1.26 Å and 1 Cu at 2.40 Å (N–O–Cu 121°)", "N1": "2 H at 1.03 Å (111° apart) and 1 N at 1.39 Å", "N2": "3 O (1 at 1.25 and 2 at 1.26 Å)", "N3": "2 C at 1.35 and 1.37 Å and 1 N at 1.39 Å", "N4": "1 C at 1.33 Å, 1 N at 1.34 Å (C–N–N 110°) and 1 Cu at 1.99 Å", "N5": "2 C at 1.34 and 1.35 Å (119° apart) and 1 Cu at 2.03 Å", "N6": "1 C at 1.33 Å and 1 N at 1.34 Å (C–N–N 107°)", "N7": "2 C at 1.33 and 1.34 Å (118° apart)", "H1": "1 N at 1.03 Å, facing 1 O at 1.88 Å (N–H···O 159°)", "H2": "1 N at 1.03 Å, facing 1 N at 1.92 Å (N–H···N 141°)", "H3, H4, H5, H6, H7, H8, H9 and H10": "1 C at 1.08 Å"}, "lowest_mixture_of_other_formulas": [{"formula": "NH4CH2O2N", "space_group": "Ibam", "share_of_atoms": 0.508, "formation_energy_eV_per_atom": -0.731, "structure_is_from": "the Materials Project"}, {"formula": "C", "share_of_atoms": 0.308}, {"formula": "N2", "space_group": "P4_2/mnm", "share_of_atoms": 0.092, "formation_energy_eV_per_atom": -0.047, "structure_is_from": "the Materials Project"}, {"formula": "C3H6N6", "space_group": "P2_1/c", "share_of_atoms": 0.077, "formation_energy_eV_per_atom": -0.23}, {"formula": "Cu", "share_of_atoms": 0.015}], "energy_above_that_mixture_meV_per_atom": 371}, "measured": ["Measured at an unlisted temperature: a = 6.940 Å, b = 9.319 Å, c = 10.765 Å, α = 99.36°, β = 94.86° and γ = 106.27° (Acta Crystallographica E, 2004; COD 2203755). The relaxed volume is 4.3% smaller. In the measured cell, the relaxed fractional coordinates put every atom but H within 0.18 Å of its measured place, and every H within 0.27 Å. A measured place of H is often rough, above all where it was found with X-rays, which hardly see H and put it too near the atom that it is bonded to. One C atom's nearest N in the measured crystal lies at 1.24 Å, and in the relaxed one those two lie 1.34 Å apart. One N atom's nearest N in the measured crystal lies at 1.32 Å, and in the relaxed one those two lie 1.39 Å apart. Either the calculation or the measurement may be at fault, since published coordinates are often much less sure than the cell."], "notes_on_the_results": {"notes": ["DFT reaches this structure both by itself and after a learned potential has taken the relaxation's first steps. No distortion of lower symmetry was looked for, except any that an order of spins or orbitals brings, so the crystal may be unstable against one.", "The lowest orders that were compared lie within 1 meV per magnetic atom of each other, so in this method the crystal would order only below about 10 K, if at all, unless other pairs of spins couple more strongly.", "The strongest bonds, judged by their lengths, form separate CuC₂₄O₆N₁₄H₂₀ groups, and the shortest contact between those is O–H at 1.88 Å. Between atoms other than H it is O–N at 2.87 Å.", "The magnetic order is undecided, since the lowest states are too close to rank with confidence.", "The band gap is direct, at the zone-boundary point k = (0.5, 0, 0). Both edges of the gap belong to the minority spin. The conduction bands are as low at the zone-boundary point k = (0, 0.5, −0.5), to within 0.01 eV. Here k is in the reciprocal axes of the conventional cell."]}, "run_times": {"relaxation_and_ground_state": ["The learned potential PET-MAD, first guess at the structure, which DFT may not use (65 atoms): 78 s on 4 vCPUs (AMD EPYC).", "r²SCAN+rVV10 single point, 23 runs: from 11 s (65 atoms, 12 k-points, light settings) to 1.7 min (65 atoms, 72 k-points, spin-polarised, light settings) on 16 vCPUs, summing to 15 min.", "r²SCAN+rVV10 relaxation, 9 runs (spin-polarised): from 25 s (65 atoms, 12 k-points, 2 steps) to 4.6 min (130 atoms, 8 k-points, 19 steps) on 16 vCPUs (Intel Xeon), summing to 18 min.", "r²SCAN+rVV10 single point with band energies, 2 runs (65 atoms, 72 k-points, spin-polarised): 2.4 min (bands at 61 k-points) and 4.1 min (bands at 95 k-points) on 16 vCPUs (Intel Xeon).", "Together these used 10 vCPU-hours."]}}